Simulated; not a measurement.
{"fragment": "Al(CH3)2Cl", "formula": "AlC2H6Cl", "covered_by": "O*, 12 in the cell, or 11.2 a nm²", "face": "RuAl(100)", "about": "Part of a network of reactions for the thermal atomic layer deposition of RuAl on itself. The slab was cut from the crystal at rev-vdW-DF2's lattice (a = 2.993 Å), and is 8.8 Å thick, with its lowest 57% of atoms held and Al outermost. In rev-vdW-DF2 it had the lowest surface energy of 8 endings of 5 low-index faces that aren't polar, each in its smallest cell, at chemical potentials midway between those of the film's equilibria with its two neighbouring solids. In rev-vdW-DF2's tests of this slab with Cl, CO and an adatom, a finer k-mesh than the energies' moved an energy of adsorption by up to 0.02 eV (0.9%), a wider cell (where the site was the same) by 0.02 eV (0.9%), and more held layers by 0.02 eV (1.2%), where the percentages are of those energies' mean size.", "method": "Plane-wave PAW DFT in our DFT code. rev-vdW-DF2 made the structures and vibrations, from starts that learned potentials proposed, and r²SCAN+rVV10, optB88-vdW and RPBE are single points on those structures. optB88-vdW is close kin to rev-vdW-DF2, so their agreement shows little. RPBE has no dispersion, so it binds large fragments too weakly, to the slab and to each other. A star marks what is adsorbed. Energies are electronic, with no zero-point energy unless they say so. PET-MAD ran with D3 dispersion. The slab is Al48Ru36, with its lowest 48 atoms held, in a cell of 1.07 nm² by 27.5 Å, with a dipole correction. Its k-mesh is 2×2 shifted for structures and 3×3 for energies, which are extrapolated from a Gaussian smearing of 0.2 eV. Each energy had a search for lower electronic states. rev-vdW-DF2's also tested for a magnet, and the other methods have spin only where it found one. In a bond or a structure the slab's atoms are marked (s) and the layer's (l), and z is from the slab's highest atom under the layer alone. Atoms count as bonded within 1.22 times the sum of their covalent radii plus 0.1 Å, and hollows of different stacking aren't told apart. Wavenumbers are with the slab held still, so by the reduced mass the stretch of a bond to one of its atoms is too low, by up to about half where that atom is much the lighter. The layer is held still too, so the stretch of a heavy atom's bond to one of its light atoms can be several times too low. The layer's copies are spectators, and whatever the equation names is added to them. Every structure has that same count, which stay whole on the slab but are arranged anew, and its energy is taken against the layer alone, as its own search arranged it, which needn't be the lowest way. What is added can squeeze the spectators into the rest of a small cell, which can cost more than on a wide face at this coverage. Only a metal atom that is added, bare or in a complex, may bond to spectators, and not if one of its ligands is their like. Any other bond to one counts as another species, and so as another step. Whether such a layer would form, or last at a process's temperature, isn't tested here.", "the_layer_alone_in_rev-vdW-DF2": {"copies_by_their_bonds": {"O to 3 Al": 6, "O to 2 Al": 3, "O to 2 Al and 1 Ru": 2, "O to 3 Al and 1 Ru": 1}, "it_rebuilds_the_face": "It moves atoms of the slab by up to about 1.5 Å."}, "known_errors": ["Against 9 binding energies of H, O and small molecules on Ru, Rh and Ir, derived from measurements, the mean absolute error was 0.33 eV (29% of the mean size) in rev-vdW-DF2, 0.49 (43%) in r²SCAN+rVV10, 0.33 (29%) in optB88-vdW and 0.29 (25%) in RPBE. In rev-vdW-DF2, all of them were too strong. RPBE's error is mostly that of NH₃ and two alkanes, which it binds too weakly or not at all. In rev-vdW-DF2, 7 differences between them of over 0.2 eV (0.61 on average) were 25% off, and 100% had the right sign. So rev-vdW-DF2 missed our pass mark (0.2 eV and 25%, with differences under 50% off and 85% right in sign). Trends between faces are barely tested. No measured case had a halogen, a precursor or a large ligand, or was on Mo or a compound.", "In all 26 whole reactions that were checked against tabulated enthalpies (of metal halides, carbonyls and RuO₄), all four methods put the way from the gaseous precursor to the film too far uphill, by a mean 1.6 to 1.9 eV a molecule (47% to 57% of the mean size). Their spread doesn't show this error, and how it's shared among the steps is unknown.", "That check is of clean faces. Among spectators only two values were checked, water's binding among O on Ru and CO's barrier to burning among O on Rh (with 0.44 of a layer, against the measured 0.5), and the mean absolute error was 0.18 eV (20% of the mean size) in rev-vdW-DF2, 0.33 (37%) in r²SCAN+rVV10, 0.18 (21%) in optB88-vdW and 0.27 (30%) in RPBE. These are too few for a pass.", "A lower arrangement may exist. A fragment that is no step's reactant has seldom had such a start.", "Of 161 random states and tops on covered faces, a search twice as long from another seed found one lower by over 0.1 eV for 29 (18%), by 1.12 eV at most, and only a higher one for 25. It found one for 1 of the 2 that had none.", "In 14 random cases with no spin in the narrower cells, VASP's r²SCAN+rVV10 gave the saddles' heights over their two ends within 0.008 eV of this program's on average (1.0% of their mean size), and 0.04 eV at worst."], "search": "The learned potential PET-MAD relaxed 112 starts, and then 144 changes to the lowest. The starts brought the free molecule down onto the layer or into a hole in it, or took its poses from the clean face, so a lower form may lie behind a barrier. Some were set aside, as two spectators came within bonding distance (6 starts); it broke up (5 starts); one of the slab's atoms left its site (2 starts). Another learned potential relaxed the lowest again. DFT relaxed 5 of the proposed structures.", "reaction": "Al(CH3)2Cl(g) → Al(CH3)2Cl*", "in_rev-vdW-DF2": {"bonded": "Cl to 1 Al; Al to a spectator's O", "bonded_on_the_clean_face": "Al to 4 Al and 1 Ru; C to 1 Al; Cl to 1 Al", "bonds_to_the_slab_Å": {"Cl10–Al(s)": [2.33]}, "own_bonds_Å": {"Al1–C2": 1.95, "Al1–C6": 1.96, "Al1–Cl10": 2.44}, "bader_charge_e": 0.03, "bader_charges_e": {"Al1": 2.34, "C2": -0.72, "C6": -0.71, "Cl10": -0.85}, "work_function_eV": {"the_layer_alone": 5.43, "with_it": 5.36}, "to_the_nearest_spectators_Å": ["Al1–O(l) 1.81", "Cl10–O(l) 3.05", "H7–O(l) 3.11"], "structure_Å": "Al1 0.00 0.00 2.23; C2 1.45 0.38 3.48; H3 1.14 1.06 4.29; H4 2.32 0.84 2.98; H5 1.81 -0.54 3.96; C6 -1.78 -0.71 2.66; H7 -2.58 -0.23 2.07; H8 -2.04 -0.54 3.72; H9 -1.84 -1.80 2.49; Cl10 -0.38 2.23 1.31; Al(s) -1.22 2.15 -0.85; O(l) 0.63 -0.75 0.71; O(l) -2.90 1.39 -0.18; O(l) -4.53 -1.12 -0.19"}, "notes": ["Al(CH3)2Cl* is bound differently on the clean face (Al to 4 Al and 1 Ru; C to 1 Al; Cl to 1 Al), so the two faces' values are of unlike states."], "doubts": ["Some of these results are doubtful; see the notes after them."], "notes_on_the_results": {"doubts": ["Al(CH3)2Cl*, with the layer, moves an atom of the slab by about 1.85 Å, so it doesn't simply lie on the face as that was cut.", "The layer itself may not last. In rev-vdW-DF2 a structure of it in which one of the slab's atoms left its site lay 0.71 eV lower, and was set aside."]}, "run_times": ["a search for a fragment's layers with the learned potential PET-MAD (109 atoms): 3,048 s on 16 vCPUs (AMD EPYC).", "anneals by molecular dynamics, and relaxations with a learned potential, and not DFT (96 atoms): 109 s on one shared H100.", "relaxations with a learned potential, and not DFT, 2 runs (96 to 106 atoms): 2 s each on one shared H100.", "rev-vdW-DF2 relaxation of a slab in our DFT code, 10 runs (96 to 106 atoms): 57 to 577 s each on 16 vCPUs (AMD EPYC, Intel Xeon).", "rev-vdW-DF2 single point on a slab in our DFT code, with a search for lower electronic states, 7 runs (96 to 106 atoms): 28 to 397 s each on 16 vCPUs (AMD EPYC, Intel Xeon).", "a search for a fragment's poses with the learned potential PET-MAD (94 atoms): 673 s on 16 vCPUs (AMD EPYC).", "a search for a fragment's poses among spectators with the learned potential PET-MAD (106 atoms): 1,697 s on 16 vCPUs (AMD EPYC).", "r²SCAN+rVV10 single point on a slab in our DFT code, with a search for lower electronic states, 4 runs (96 to 106 atoms): 121 to 319 s each on 16 vCPUs (AMD EPYC, Intel Xeon).", "optB88-vdW single point on a slab in our DFT code, with a search for lower electronic states, 4 runs (96 to 106 atoms): 39 to 134 s each on 16 vCPUs (AMD EPYC, Intel Xeon).", "RPBE single point on a slab in our DFT code, with a search for lower electronic states, 4 runs (96 to 106 atoms): 29 to 45 s each on 16 vCPUs (AMD EPYC).", "rev-vdW-DF2 force constants of an adsorbate by finite differences in our DFT code, 2 runs (106 atoms): 603 to 851 s each on 16 vCPUs (AMD EPYC, Intel Xeon).", "rev-vdW-DF2 relaxation with a molecule's height held in our DFT code, with the learned potential PET-MAD choosing the steps (106 atoms): 321 s on 16 vCPUs (Intel Xeon)."]}